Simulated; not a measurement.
{"formula": "Cs2LiCuCl4", "space_group": "Fddd", "property": "spin–orbit splittings at the band edges", "method": {"name": "r²SCAN with spin–orbit coupling", "program": "dft", "known_error": "In our tests on 11 semiconductors with no atom heavier than tellurium, r²SCAN's split-off energies were typically 5% under the measured ones (in Carrier and Wei, arXiv:cond-mat/0403409), while its gaps are usually too narrow, and its spin splittings have had only one test against measurement (Sakano et al., arXiv:1205.3005)."}, "notes": ["The bands, and so the gap, were made self-consistent with spin–orbit coupling, with no atom moved.", "The crystal has an inversion, which with time reversal keeps every level twofold, so no band's spins are split.", "The remaining notes are on the crystal's structure and ground state.", "r²SCAN binds monovalent Cu in halides too weakly against divalent Cu and the metal, by 0.3 to 0.5 eV for each Cu atom in our tests against measurement. So it makes the real CuCl, CuBr and CuI unstable, and halides with less Cu too stable.", "r²SCAN+rVV10 puts Cu's and Ag's filled d levels too high, so such a compound's gap is typically 1 to 2 eV too narrow, and can close."], "structure": {"origin_choice": 2, "cell": {"a": 5.675, "b": 13.386, "c": 23.848}, "sites": [["Cs", "16g", 0.125, 0.125, 0.4483], ["Li", "8a", 0.125, 0.125, 0.125], ["Cu", "8b", 0.125, 0.125, 0.625], ["Cl", "32h", 0.122, 0.2748, 0.9281]], "relaxed_in": "r²SCAN+rVV10", "starting_structure": "a calculated one from the Alexandria database"}, "values": {"r²SCAN_gap_without_the_coupling_eV": 3.18, "r²SCAN_gap_with_the_coupling_eV": 3.16, "valence_top_at": "Γ", "conduction_bottom_at": "Γ", "valence_spin_splitting_meV": 0, "valence_spin_splitting_coefficient_α_eV_Å": 0, "conduction_spin_splitting_meV": 0, "conduction_spin_splitting_coefficient_α_eV_Å": 0}, "ground_state": {"method": "r²SCAN+rVV10", "program": "dft", "energy_above_hull_meV_per_atom": 11, "magnetic_order": "none"}, "notes_on_the_results": {"notes": ["Without the coupling, neither edge is a threefold level that lies clear of the other bands, so no split-off energy is given."]}, "run_times": {"this_property": ["r²SCAN single point, 2 runs (16 atoms): 9 s (20 k-points) and 25 s (120 k-points) on 4 vCPUs (Intel Xeon).", "r²SCAN single point with band energies (16 atoms, 20 k-points, bands at 63 k-points): 18 s on 16 vCPUs (Intel Xeon).", "r²SCAN single point with band energies (16 atoms, 20 k-points, bands at 14 k-points): 15 s on 4 vCPUs (Intel Xeon).", "r²SCAN+SOC single point with band energies (16 atoms, 20 k-points, with a search for the band edges over many further k-points): 22 s on 16 vCPUs (Intel Xeon).", "Together these used 14 vCPU-minutes."]}}